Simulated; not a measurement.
{"formula": "Zr5Fe2Au", "space_group": "I4/mcm", "property": "electric field gradients and quadrupole couplings", "method": {"name": "r²SCAN", "program": "dft", "known_error": "These runs use the DFT code's usual PAW data, as the ground state did."}, "notes": ["The gradients are for atoms at rest. Vzz is the tensor's principal value of largest size. A coupling is the size of eQVzz/h, for the isotope's tabulated quadrupole moment Q (Stone, IAEA, INDC(NDS)-0833, 2021). A site's number counts its element's sites in the structure's order.", "Spin–orbit coupling is left out, which can move the gradients at and beside Au. In our tests it moved some heavy elements' by next to nothing, and Bi's in Bi₂Se₃ by over half.", "The remaining notes are on the crystal's structure and ground state.", "r²SCAN puts the magnetic metals Cr, Fe and Co too low in energy beside many of their compounds, so one that has been made can seem unstable, most of all where that element is among its competing phases.", "r²SCAN can give a metal moments that are too large, or that the real one lacks, and can choose the wrong order."], "caution": "Some of these results are doubtful; see the notes after them.", "structure": {"cell": {"a": 7.321, "c": 11.538}, "sites": [["Zr", "4c", 0, 0, 0], ["Zr", "16l", 0.1555, 0.6555, 0.1422], ["Fe", "8h", 0.3669, 0.8669, 0], ["Au", "4a", 0, 0, 0.25]], "relaxed_in": "r²SCAN", "starting_structure": "a calculated one from the Alexandria database"}, "values": {"sites": {"Zr1": {"Vzz_1e21_V_per_m2": 7.16, "asymmetry": 0.45, "isotope": "91Zr", "quadrupole_coupling_size_MHz": 30.5, "highest_NQR_line_MHz": 8.81}, "Zr2": {"Vzz_1e21_V_per_m2": 2.96, "asymmetry": 0.27, "isotope": "91Zr", "quadrupole_coupling_size_MHz": 12.6, "highest_NQR_line_MHz": 3.73}, "Fe": {"Vzz_1e21_V_per_m2": -4.01, "asymmetry": 0.24}, "Au": {"Vzz_1e21_V_per_m2": 9.58, "asymmetry": 0.11, "Vzz_axis": "along c (towards a neighbouring Zr)", "isotope": "197Au", "quadrupole_coupling_size_MHz": 127, "highest_NQR_line_MHz": 63.5}}}, "ground_state": {"method": "r²SCAN", "program": "dft", "energy_above_hull_meV_per_atom": 104, "magnetic_order": "antiferromagnetic", "kind_of_order_is_decided_in_this_method": false}, "notes_on_the_results": {"notes": ["By Löwdin's projections in the DFT code, Au's d orbitals hold 9.50 electrons, and dxy + dx²−y² − (dxz + dyz)/2 − dz² is +0.04, with z along the axis of Vzz. These counts move charge from anions to cations, so they compare only between sites with like neighbours, and to about 0.03 electron. A positive imbalance makes Vzz more positive, but uneven p orbitals, which aren't counted, often outweigh it.", "The gradient at Au is less sure than the known error says. Those of linear gold(I) were 11 to 38% too small, and those of square-planar gold(III) up to 1.9 mm/s off, most of all where the measured one is near zero.", "At Zr1, Zr2 and Fe, a coarser mesh of k-points may change the gradient by up to a quarter, or by 0.04 × 10²¹ V/m² where it is small.", "The gradients are those of the magnetic state, whose order, uneven filling of the orbitals or slight distortion can give a site a gradient or an asymmetry that the structure's symmetry forbids. Where it makes a site's atoms differ, the largest is given. Vzz runs from +2.41 to +2.96 at Zr2 and from −4.01 to −2.65 at Fe. An NQR line leaves out the hyperfine field of that order, which would split it.", "The remaining notes are on the crystal's structure and ground state.", "In its magnetic order, a distortion strains the crystal by up to 0.4% and shifts atoms by up to 0.02 Å, which is averaged out in the structure that is given."]}, "run_times": {"this_property": ["r²SCAN single point with electric field gradients (32 atoms, 192 k-points, spin-polarised): 6.2 min on 16 vCPUs (Intel Xeon).", "r²SCAN single point with electric field gradients on a coarser k-mesh as a check (32 atoms, 96 k-points, spin-polarised): 96 s on 16 vCPUs (Intel Xeon).", "r²SCAN single point (32 atoms, 216 k-points, spin-polarised): 6.2 min on 16 vCPUs (Intel Xeon).", "Together these used 3.7 vCPU-hours."]}}